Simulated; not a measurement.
{"formula": "HgCdTe2", "space_group": "P-4m2", "property": "barrier to an ion's migration", "of": {"ion": "Cd", "charge": 2, "mechanism": "interstitial", "path": "the easiest that leads in all three directions"}, "method": {"name": "r²SCAN+rVV10 in a supercell, on paths from nudged elastic bands in the learned potential PET-MAD", "program": "The DFT code, with UPET 0.3.1 and ASE 3.30 for the paths", "known_error": "For insulators' own interstitials we have compared only four barriers with measurements, and plain r²SCAN was 0.2 to 0.4 eV too low for F in three fluorites, and 0.06 for Ag in AgBr."}, "notes": ["The barrier is the least energy, above the lowest form of one isolated interstitial, at which the hops that were found join into one network in three directions. The energy to make the interstitial, its binding to other defects, and zero-point motion are left out.", "The supercell has 64 atoms and repeats every 13.1 Å, with the crystal's lattice held. The interstitial is made by adding Cd²⁺, against a uniform background charge, so no polaron goes with it.", "The potential's own values, the hops' lengths and the size corrections come from structures that the learned potential PET-MAD relaxed and DFT didn't. The potential was trained on r²SCAN, and has no notion of charge.", "Each energy has its own size correction, for the strain between the defect and its periodic copies, which the potential finds in a cell of 320 atoms.", "Fixed settings of the search for hops, unless a run says otherwise: BFGS relaxes the defect's forms to 0.015 eV/Å or for 150 steps, whichever comes first. A band starts with 5 to 9 images between its ends, and has springs of 1 eV/Å² and the improved tangent. FIRE moves it to 0.3 eV/Å or for 25 steps, and then, with its top image climbing and looser limits for the others, to 0.04 eV/Å or for 80 steps. A band that passes a resting place is split there. A top image that hasn't settled is then moved on its own, by BFGS. A hop is given up if its ends relax to other places, if over 0.12 eV/Å is left on its top image, or if an atom jumps over 2.2 Å between images. In a larger cell BFGS relaxes each form and saddle to 0.01 eV/Å or for 110 steps, with a saddle kept from moving along its band. Any band still running 120 minutes into the search is stopped, and so is any relaxation at 180 minutes.", "Fixed settings of DFT's correction of a hop: it takes up to 10 quasi-Newton steps, which start from the potential's force constants and move no atom over 0.2 Å. They end once the next is predicted to change the energy by under 0.02 eV, or 0.06 after the last that is allowed, and that change is added. A saddle whose first forces reach 0.15 eV/Å (rms) is also tested by a step off it, if any step is left.", "The values leave out spin–orbit coupling.", "The remaining notes are on the crystal's structure and ground state.", "The ground state's two gaps alone don't show whether spin–orbit coupling has inverted the bands.", "With spin–orbit coupling a gap in r²SCAN+rVV10 is usually too narrow, unless the bands are inverted, so it needn't be nearer the real one than the gap without."], "caution": "Some of these results are doubtful; see the notes after them.", "structure": {"cell": {"a": 4.615, "c": 6.511}, "sites": [["Hg", "1a", 0, 0, 0], ["Cd", "1c", 0.5, 0.5, 0.5], ["Te", "2g", 0, 0.5, 0.2511]], "relaxed_in": "r²SCAN+rVV10", "starting_structure": "an ordered model of a disordered alloy, made by putting other elements into a structure from the Materials Project or the Crystallography Open Database and relaxing it with the learned potential PET-OMat"}, "values": {"barrier_in_all_three_directions_eV": 0.51, "hops_calculated_in_DFT": [{"between": "form A and form C", "length_Å": 2.49, "direction": "in the ac plane", "saddle_above_the_lowest_form_eV": 0.49}, {"between": "form B and form C", "length_Å": 2.86, "saddle_above_the_lowest_form_eV": 0.51}], "energy_above_the_lowest_form_eV": {"form A": 0.0, "form C": 0.49}, "neighbours_of_the_moving_ion": {"at_the_limiting_saddle": "3 Te at 2.85 to 2.89 Å and 2 Hg at 3.04 Å", "nearest_other_atom_there": "Cd at 3.08 Å", "nearest_Te_there_had_they_not_moved": "2.81 to 2.92 Å"}, "size_correction_in_the_barrier_eV": 0.04, "by_the_learned_potential_alone": {"barrier_in_all_three_directions_eV": 0.56, "energies_along_the_limiting_hop_without_size_correction_eV": [0.24, 0.33, 0.44, 0.49, 0.53, 0.52, 0.49], "limiting_hop_bows_by_Å": 0.1}}, "ground_state": {"method": "r²SCAN+rVV10", "program": "dft", "energy_above_hull_meV_per_atom": 5, "magnetic_order": "none"}, "notes_on_the_results": {"notes": ["As the potential relaxes it, without DFT, the interstitial can rest in several forms. Form A is at (0.00, 0.00, 0.50), with 4 Te at 2.88 Å and 2 Hg at 3.44 Å. Form B, which is 0.25 eV higher, is at (0.50, 0.50, 0.00), with 4 Te at 2.86 Å and 4 Hg at 3.46 Å. Form C, which is 0.55 eV higher, is at (0.42, 0.00, 0.25), with 4 Te at 2.96 to 3.33 Å and 2 Hg at 2.97 to 3.06 Å. Form D, which is 0.76 eV higher, is a pair of Cd atoms 3.00 Å apart, in place of one on a site of Cd.", "On the potential's interstitial and saddle, r²SCAN+rVV10 found forces of 0.04 eV/Å (rms). Relaxing them in r²SCAN+rVV10 moved atoms by up to 0.10 Å. That took 1 step for the interstitial and 1 step for the saddle.", "The easiest path, which crosses the crystal in the ab plane, takes 0.50 eV, by a calculation that rests partly on structures which only the potential relaxed.", "To the potential this lattice is squeezed, with a mean pressure of 0.8 GPa, which can shift its own values.", "In the supercell the potential has 0.50 eV for the saddle that limits its own easiest path, and on the same structures, with no atom moved, a second potential, PET-OMat, has 0.35 eV.", "The search follows a limited number of forms and hops, and can miss a lower path. Of 13 candidate hops, 6 were followed to a saddle.", "The remaining notes are on the crystal's structure and ground state.", "In r²SCAN+rVV10, a gap as narrow as this crystal's is often half the real one, or less."]}, "run_times": {"this_property": ["The learned potential PET-MAD, relaxations and nudged elastic bands for an interstitial's hops (65 atoms, at least 6 paths, minima and saddles relaxed again with 321 atoms): 2.8 min on 16 vCPUs (AMD EPYC).", "The learned potential PET-MAD, finite-difference Hessian to precondition DFT's steps, 4 runs (65 atoms): 36 to 44 s each on 4 vCPUs (AMD EPYC), summing to 2.7 min.", "r²SCAN+rVV10 single point, 8 runs (65 atoms, 4 k-points, charged cell): 30 to 40 s each on 16 vCPUs (AMD EPYC), summing to 4.7 min.", "Together these used 2.2 vCPU-hours."]}}